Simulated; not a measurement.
{"formula": "Rb2LiNiF6", "space_group": "I4/mmm", "property": "magnetic ground state among collinear orders", "method": {"name": "r²SCAN+U (U = 2.4 eV on Ni)", "program": "dft", "known_error": "On oxides and halides with a U in our tests, it told rightly whether a magnet has a net moment or is an antiferromagnet in 158 of 184, missed measured ordered moments by 0.3 μB on average, and gave an order to 10 of 11 that really have none. Its competing phases and elements may have used any of our builds. Put on one zero, their energies agreed within 0.13 meV per atom in nine of ten, but about one magnetic run in fifty ended in another state."}, "notes": ["The moments are spins alone, and a site's is that within a sphere whose radius is about 0.4 of its atom's shortest bond.", "A label such as F1 counts that element's sites, in the structure's order.", "In our tests on five chlorides and bromides, the gap in r²SCAN with a U was up to 1.5 eV too narrow. We have tested no fluoride, whose gap may be several eV too narrow.", "With a U, an order of the d orbitals can distort a crystal far more than it really does."], "caution": "Some of these results are doubtful; see the notes after them.", "values": {"magnetic_order": "ferromagnetic", "kind_of_order_is_decided_in_this_method": true, "net_moment_μB_per_formula_unit": 1.0, "magnetisation_T": 0.086, "site_moments_μB": {"Ni": 0.93, "F1": 0.06}, "list_of_orders": [{"order": "parallel spins", "energy_meV_per_magnetic_atom": 0}, {"order": "spins opposed in half of the Ni–Ni pairs at 5.73 Å and all at 5.83 Å", "energy_meV_per_magnetic_atom": 0.8}, {"order": "spins opposed in half of the Ni–Ni pairs at 5.73 Å and half at 5.83 Å", "energy_meV_per_magnetic_atom": 0.8}, {"order": "spins opposed in 3/4 of the Ni–Ni pairs at 5.73 Å and 1/4 at 5.83 Å", "energy_meV_per_magnetic_atom": 1.1}, {"order": "spins opposed in all of the Ni–Ni pairs at 5.73 Å and none at 5.83 Å", "energy_meV_per_magnetic_atom": 1.5}]}, "structure": {"cell": {"a": 5.834, "c": 7.954}, "sites": [["Rb", "4d", 0, 0.5, 0.25], ["Li", "2a", 0, 0, 0], ["Ni", "2b", 0, 0, 0.5], ["F", "4e", 0, 0, 0.2427], ["F", "8h", 0.2786, 0.2786, 0]], "relaxed_in": "r²SCAN+U (U = 2.4 eV on Ni)", "starting_structure": "a calculated one from the Materials Project"}, "ground_state": {"method": "r²SCAN+U", "program": "dft", "energy_above_hull_meV_per_atom": 21}, "notes_on_the_results": {"notes": ["By their coarse meshes of k-points, the list's energies can be several meV off.", "The crystal's relaxation began in space group Fm-3m with 10 atoms in the primitive cell, and didn't keep that symmetry.", "This is the lowest state found from six collinear starts. The list's distances and energies, per Ni, are from rougher runs with fewer k-points, on the structure relaxed from parallel spins. With the full k-points, and relaxed only where that promised a gain, the best other state lies 0.8 meV per Ni higher. The list leaves out the state without moments, which lies at +1016.", "The electrons with a U may settle in several states, and this is the lowest that a search found in this cell. The orbitals with a U have less symmetry than the starting structure, and the atoms were free to follow. With parallel spins, the high-spin state, with moments of up to 2.2 μB, lies 11 meV per atom higher."]}}